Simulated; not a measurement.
{"formula": "TaRuAu", "space_group": "I4mm", "property": "Bader charges", "method": {"name": "r²SCAN, with Bader's analysis of the density", "program": "our DFT code", "known_error": "In our tests on over 100 crystals, our DFT code's and VASP's mean charges of an element differed by 0.01 e in the median, and by about 0.3 e at most, in perchlorates, where our DFT code's match a calculation with all the electrons."}, "notes": ["A Bader charge is not an oxidation state: in a salt it's usually smaller, and in an alloy it also counts how the atoms share the space.", "Our own script averages the atoms' charges, and gives any maximum of the density on a bond between two like atoms of a non-metal or metalloid to those atoms.", "Electrons between the atoms, as in an electride, count as an atom's unless the density has a maximum there.", "The values leave out spin–orbit coupling."], "caution": "The crystal's structure or ground state is in some doubt; see the notes after the results.", "structure": {"cell": {"a": 3.31, "c": 8.94}, "sites": [["Ta", "2a", 0, 0, 0], ["Ru", "2a", 0, 0, 0.3632], ["Au", "2a", 0, 0, 0.6781]], "relaxed_in": "r²SCAN", "starting_structure": "a calculated one from the Alexandria database"}, "values": {"mean_charges_e": {"Ta": 1.51, "Ru": -0.64, "Au": -0.87}, "mean_basin_volumes_Å3": {"Ta": 12.8, "Ru": 16.9, "Au": 19.2}}, "ground_state": {"method": "r²SCAN", "program": "our DFT code", "energy_above_hull_meV_per_atom": 68, "magnetic_order": "none"}, "notes_on_the_results": {"notes": ["The remaining notes are on the crystal's structure and ground state.", "The ground state's bands, in r²SCAN, touch or overlap only slightly, and that functional can close a real gap."]}, "run_times": {"this_property": ["Our DFT code, r²SCAN single point with Bader charges (3 atoms, 4,608 k-points): 26 s on 4 vCPUs (AMD EPYC)."]}}